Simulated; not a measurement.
{"formula": "CaLa2Cr2Ti2O12", "space_group": "C2", "property": "relaxed structure and formation energy", "method": {"name": "r²SCAN+U (U = 1 eV on Cr and 1.4 eV on Ti)", "program": "dft", "known_error": "On oxides and halides with a U in our tests, it missed measured formation enthalpies by 0.03 eV per atom and volumes by 1% on average. Its competing phases and elements may have used any of our builds. Put on one zero, their energies agreed within 0.13 meV per atom in nine of ten, but about one magnetic run in fifty ended in another state."}, "notes": ["A learned potential took the relaxation's first steps, and DFT finished it. No distortion of lower symmetry was looked for, except any that an order of spins or orbitals brings, so the crystal may be unstable against one.", "The hull is built from a list of measured and predicted phases of these elements, in the same method. Most of those were relaxed by a learned potential and then loosely by DFT, which in a few left the potential's cell as it was.", "The energies of the metals with a U, and of O₂, F₂ and Cl₂, each have a shift that is fitted to measured formation enthalpies.", "A label such as La1 counts that element's sites, in the structure's order.", "The formation energy is relative to fcc Ca, double hcp La, Cr's fitted energy, Ti's fitted energy and O₂'s fitted energy.", "r²SCAN+U can choose the wrong magnetic order, or give one to a crystal that really has none."], "caution": "Some of these results are doubtful; see the notes after them.", "structure": {"cell": {"a": 7.53, "b": 7.794, "c": 7.57, "beta": 90.04}, "sites": [["Ca", "2a", 0, 0, 0], ["La", "2a", 0, 0.5025, 0], ["La", "2b", 0, 0.9914, 0.5], ["Cr", "4c", 0.2481, 0.7469, 0.7468], ["Ti", "4c", 0.2479, 0.2474, 0.7432], ["O", "4c", 0.0036, 0.7347, 0.7155], ["O", "4c", 0.0049, 0.2585, 0.2032], ["O", "4c", 0.2079, 0.7483, 0.9959], ["O", "4c", 0.2117, 0.2474, 0.4945], ["O", "4c", 0.2236, 0.9987, 0.7602], ["O", "4c", 0.2262, 0.9969, 0.2389]], "relaxed_in": "r²SCAN+U (U = 1 eV on Cr and 1.4 eV on Ti)", "before_relaxation": {"source": "a calculated one from the Alexandria database", "space_group": "P1", "cell": {"a": 5.433, "b": 5.461, "c": 7.749, "alpha": 89.61, "beta": 89.92, "gamma": 89.18}, "sites": [["Ca", "1a", 0, 0, 0], ["La", "1a", 0.4934, 0.5016, 0.9991], ["La", "1a", 0.9947, 0.9499, 0.4998], ["Cr", "1a", 0.497, 0.9752, 0.2491], ["Cr", "1a", 0.993, 0.4743, 0.7476], ["Ti", "1a", 0.4945, 0.986, 0.7399], ["Ti", "1a", 0.9915, 0.4694, 0.2624], ["O", "1a", 0.0505, 0.4665, 0.5002], ["O", "1a", 0.2184, 0.7528, 0.7827], ["O", "1a", 0.2239, 0.7517, 0.2154], ["O", "1a", 0.2725, 0.2474, 0.7906], ["O", "1a", 0.2819, 0.239, 0.2113], ["O", "1a", 0.447, 0.9838, 0.5001], ["O", "1a", 0.563, 0.952, 0.0008], ["O", "1a", 0.7271, 0.6982, 0.2767], ["O", "1a", 0.7337, 0.6905, 0.7238], ["O", "1a", 0.7916, 0.1766, 0.2664], ["O", "1a", 0.7929, 0.1779, 0.7329], ["O", "1a", 0.9432, 0.463, 0.9985]]}}, "values": {"formation_energy_eV_per_atom": -3.082, "energy_above_hull_meV_per_atom": 97, "band_gap_eV": 0.33, "density_g_per_cm3": 5.3, "volume_Å3_per_atom": 11.69, "magnetic_order": "antiferromagnetic", "kind_of_order_is_decided_in_this_method": true, "net_moment_μB_per_formula_unit": 0.0, "dimensions_of_bonding": 3, "is_polar": true, "nearest_neighbours_Å": {"Cr–O": 1.85, "Ti–O": 1.9, "La–O": 2.45, "Ca–O": 2.48}, "neighbours": {"Ca": "12 O (8 at 2.48 to 2.53 and 4 at 2.93 to 2.99 Å) [distorted CaO₁₂ cuboctahedron]", "La1 and La2": "12 O at 2.45 to 3.06 Å [distorted LaO₁₂ cuboctahedron]", "Cr": "6 O at 1.85 to 1.97 Å [CrO₆ octahedron, angles 86 to 94°]", "Ti": "6 O at 1.90 to 2.00 Å [TiO₆ octahedron, angles 85 to 95°]", "O1": "1 Cr at 1.86 Å, 1 Ti at 1.94 Å (Cr–O–Ti 165°), 2 La at 2.58 and 2.81 Å and 1 Ca at 2.99 Å", "O2": "1 Cr at 1.90 Å, 1 Ti at 1.95 Å (Cr–O–Ti 156°), 2 La at 2.45 and 3.06 Å and 1 Ca at 2.53 Å", "O3": "1 Cr at 1.91 Å, 1 Ti at 2.00 Å (Cr–O–Ti 161°), 2 La at 2.47 and 2.96 Å and 2 Ca at 2.51 and 2.93 Å", "O4": "1 Cr at 1.85 Å, 1 Ti at 1.90 Å (Cr–O–Ti 162°) and 2 La at 2.55 and 2.89 Å", "O5 and O6": "1 Ti at 1.95 to 1.96 Å, 1 Cr at 1.96 to 1.97 Å (Ti–O–Cr 167°), 1 Ca at 2.48 Å and 2 La at 2.59 to 2.76 Å"}, "shortest_distances_of_other_pairs_Å": {"La–Cr": 3.26, "La–Ti": 3.26, "Ca–Cr": 3.31, "Ca–Ti": 3.31, "Cr–Ti": 3.71, "Ca–La": 3.76}, "lowest_mixture_of_other_formulas": [{"formula": "La2Ti2O7", "space_group": "P2_1", "share_of_atoms": 0.482, "formation_energy_eV_per_atom": -3.661, "structure_is_from": "the Materials Project"}, {"formula": "CaCrO4", "space_group": "I4_1/amd", "share_of_atoms": 0.21, "formation_energy_eV_per_atom": -2.456, "structure_is_from": "the Materials Project"}, {"formula": "CaLaCrTiO6", "space_group": "Pc", "share_of_atoms": 0.175, "formation_energy_eV_per_atom": -3.325, "structure_is_from": "the Materials Project"}, {"formula": "Cr2O3", "space_group": "R-3c", "share_of_atoms": 0.132, "formation_energy_eV_per_atom": -2.375, "structure_is_from": "the Materials Project"}], "energy_above_that_mixture_meV_per_atom": 97}, "notes_on_the_results": {"notes": ["The crystal's relaxation began in space group P1 with 19 atoms in the primitive cell, and ended within 0.03 Å of the higher symmetry of space group C2.", "Through its 12 O, Ca shares faces with 6 La, 4 Cr and 4 Ti, and corners with 4 Ca. Through its 12 O, La1 shares faces with 4 Ca, 4 Cr and 4 Ti, and corners with 12 La. Through its 12 O, La2 shares faces with 2 Ca, 4 Cr and 4 Ti, and corners with 12 La. Through its 6 O, Cr shares faces with 2 Ca and 4 La, and corners with 6 Ti. Through its 6 O, Ti shares faces with 2 Ca and 4 La, and corners with 6 Cr.", "No other structure of this formula was found to lie lower.", "Occupations of the d shells' natural orbitals, out of 1 for each spin, with U = 1 eV on Cr and 1.4 eV on Ti: Cr, majority 0.97 × 2, 0.42, 0.35 × 2 and minority 0.34, 0.31, 0.21, 0.16 × 2; Ti, majority 0.29, 0.28, 0.19 × 2, 0.18 and minority 0.29, 0.28, 0.18 × 2, 0.17.", "The electrons with a U may settle in several states, and this is the lowest that a search found in this cell.", "Whether the band gap is direct is left open, since the calculated cell, of 38 atoms, is nearly 4 copies of a smaller one, whose bands it folds together.", "In our tests on oxides of tetravalent or pentavalent Cr, so narrow a gap in r²SCAN with a U was typically a quarter of HSE06's. So it may be several times too narrow, though the only one that we could set against measurement was too wide."]}, "run_times": {"relaxation_and_ground_state": ["The learned potential PET-OMat, first guess at the structure, which DFT may not use (19 atoms): 9 s on 4 vCPUs (Intel Xeon).", "r²SCAN+U single point, 29 runs: from 13 s (19 atoms, 96 k-points, light settings) to 1.7 min (38 atoms, 54 k-points, spin-polarised, light settings) on 16 vCPUs (AMD EPYC), summing to 21 min.", "r²SCAN+U search for the lowest filling of the orbitals, 2 runs (spin-polarised, light settings): 90 s (38 atoms, 8 k-points) and 6.2 min (19 atoms, 12 k-points) on 4 vCPUs (AMD EPYC).", "r²SCAN+U relaxation, 5 runs (spin-polarised): from 58 s (19 atoms, 192 k-points, 2 steps) to 5.7 min (38 atoms, 48 k-points, 11 steps) on 16 vCPUs (AMD EPYC), summing to 14 min.", "r²SCAN+U single point with band energies, 3 runs (38 atoms, 96 k-points, spin-polarised): from 1.9 min (bands at 15 k-points) to 4.8 min (bands at 174 k-points) on 16 vCPUs (AMD EPYC), summing to 9.1 min.", "Together these used 12 vCPU-hours."]}}